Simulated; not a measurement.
{"formula": "La3In4Ge", "space_group": "I4/mcm", "property": "relaxed structure and formation energy", "method": {"name": "r²SCAN", "program": "dft", "known_error": "On alloys and other crystals with few anions or none in our tests, it missed measured formation enthalpies by 0.05 eV per atom and volumes by 1.5% on average. Its competing phases and elements may have used one too. Put on one zero, their energies agreed within 0.13 meV per atom in nine of ten, but about one magnetic run in fifty ended in another state."}, "notes": ["A learned potential took the relaxation's first steps, and DFT finished it. No distortion of lower symmetry was looked for, except any that an order of spins or orbitals brings, so the crystal may be unstable against one.", "The hull is built from a list of measured and predicted phases of these elements, in the same method. Most of those were relaxed by a learned potential and then loosely by DFT, which in a few left the potential's cell as it was.", "The states at the Fermi level are averaged over about 0.1 eV.", "A label such as La1 counts that element's sites, in the structure's order.", "The formation energy is relative to double hcp La, tetragonal In and diamond Ge.", "Our list of phases has no other structure of this formula, so none was compared."], "caution": "Some of these results are doubtful; see the notes after them.", "structure": {"cell": {"a": 8.683, "c": 12.168}, "sites": [["La", "4a", 0, 0, 0.25], ["La", "8h", 0.166, 0.666, 0], ["In", "16l", 0.1423, 0.6423, 0.3149], ["Ge", "4c", 0, 0, 0]], "relaxed_in": "r²SCAN", "before_relaxation": {"source": "a calculated one from the Materials Project", "space_group": "I4/mcm", "cell": {"a": 8.677, "c": 12.162}, "sites": [["La", "4a", 0, 0, 0.25], ["La", "8h", 0.1658, 0.6658, 0], ["In", "16l", 0.1425, 0.6425, 0.315], ["Ge", "4c", 0, 0, 0]]}}, "values": {"formation_energy_eV_per_atom": -0.733, "energy_above_hull_meV_per_atom": 10, "cohesive_energy_eV_per_atom": 3.89, "band_gap_eV": 0.0, "states_at_fermi_level_per_eV_per_atom": 0.72, "unenhanced_sommerfeld_coefficient_mJ_per_K2_per_mol_of_atoms": 1.69, "density_g_per_cm3": 6.87, "volume_Å3_per_atom": 28.67, "magnetic_order": "none", "dimensions_of_bonding": 3, "is_polar": false, "nearest_neighbours_Å": {"In–In": 2.93, "La–Ge": 3.04}, "neighbours": {"La1": "2 Ge at 3.04 Å (180° apart) and 8 In at 3.43 Å", "La2": "2 Ge at 3.24 Å and 6 In (2 at 3.26 and 4 at 3.50 Å)", "In": "4 In (2 at 2.93, 1 at 3.08 and 1 at 3.49 Å) and 5 La (1 at 3.26, 2 at 3.43 and 2 at 3.50 Å)", "Ge": "6 La (2 at 3.04 and 4 at 3.24 Å) [octahedron]"}, "lowest_mixture_of_other_formulas": [{"formula": "LaIn2", "space_group": "Imma", "share_of_atoms": 0.696, "formation_energy_eV_per_atom": -0.67, "structure_is_from": "the Materials Project"}, {"formula": "La2InGe2", "space_group": "P4/mbm", "share_of_atoms": 0.179, "formation_energy_eV_per_atom": -0.868, "structure_is_from": "the Materials Project"}, {"formula": "La4Ge3", "space_group": "I-43d", "share_of_atoms": 0.125, "formation_energy_eV_per_atom": -0.974, "structure_is_by_analogy": true}], "energy_above_that_mixture_meV_per_atom": 10}, "notes_on_the_results": {"notes": ["In a separate calculation of its elastic constants at 0 K, a strain lowered the structure's energy, so it came out mechanically unstable. These values are for it undistorted.", "The relaxed crystal is itself among the listed phases, one from the Materials Project, and the Materials Project or the COD lists a sample in its space group.", "No lower state came from starting with parallel spins."]}, "run_times": {"relaxation_and_ground_state": ["r²SCAN single point, 5 runs (16 atoms): from 17 s (75 k-points, light settings) to 35 s (3×3×3 k-mesh, spin-polarised) on 4 vCPUs (AMD EPYC), summing to 2.3 min.", "r²SCAN relaxation (16 atoms, 5×5×5 k-mesh, 5 steps): 14 s on 16 vCPUs (AMD EPYC).", "r²SCAN single point with band energies (16 atoms, 5×5×5 k-mesh, bands at 59 k-points): 15 s on 16 vCPUs (AMD EPYC).", "Together these used 17 vCPU-minutes."]}}